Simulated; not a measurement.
{"formula": "Ta7Nb5", "space_group": "Immm", "property": "plasma frequency and Fermi velocity", "method": {"name": "r²SCAN", "program": "The DFT code and BoltzTraP2 26.3.1", "known_error": "In our tests on 28 metals, its plasma frequencies missed the measured ones by 13% in the median and were mostly too high, most of all in the magnets Fe and FeSn, at 1.7 and 2.6 times the measured."}, "caution": "Some of these results are doubtful; see the notes after them.", "values": {"plasma_frequency_eV": null, "rms_fermi_velocity_1e5_m_per_s": null, "resistivity_times_mean_free_path_1e-16_ohm_m2": null}, "structure": {"cell": {"a": 4.672, "b": 6.614, "c": 14.018}, "sites": [["Ta", "2a", 0, 0, 0], ["Ta", "4h", 0, 0.2484, 0.5], ["Ta", "8l", 0, 0.2509, 0.1675], ["Nb", "2d", 0.5, 0, 0.5], ["Nb", "4i", 0, 0, 0.3331], ["Nb", "4j", 0.5, 0, 0.1645]], "relaxed_in": "r²SCAN", "starting_structure": "a guess, made by putting other elements into another crystal's structure, and relaxing or resizing it with learned potentials"}, "ground_state": {"method": "r²SCAN", "program": "dft", "energy_above_hull_meV_per_atom": 10, "magnetic_order": "none"}, "notes_on_the_results": {"notes": ["The sums over the Fermi surface are at 300 K, without spin–orbit coupling. The plasma frequency is Drude's, unscreened. All electrons are taken to have one mean free path λ, which isn't calculated. Correlations that make electrons heavier are left out. The figures below failed a check, so they are only a guide, and aren't given as values.", "The plasma frequency is 8.30 eV along b, 7.68 along c and 7.23 along a, with a root mean square of 7.75. The root-mean-square velocity is 5.65 × 10⁵ m/s. On their own k-mesh, these sums have 1.30 states per eV and atom at the Fermi level.", "The resistivity times λ is 4.26 × 10⁻¹⁶ Ω m² along b, 5.06 along c and 5.59 along a, with a harmonic mean of 4.91.", "These figures fail our check of the slopes at some points, where the interpolated ones are about 7% too shallow.", "The remaining notes are on the crystal's structure and ground state.", "Another structure of this formula, one from Alexandria in space group Cmmm, lies 5 meV per atom below the crystal."]}, "run_times": {"this_property": ["r²SCAN single point with band energies, 21 runs (12 atoms, 192 k-points): from 10 s (bands at 159 k-points) to 95 s (bands at 1,052 k-points) on 16 vCPUs (Intel Xeon), summing to 17 min.", "BoltzTraP2, band interpolation and Boltzmann transport, 5 runs (12 atoms, 15 bands): from 7 s (65 irreducible k-points) to 63 s (2,800 irreducible k-points) on 4 vCPUs (Intel Xeon), summing to 1.8 min.", "BoltzTraP2, band interpolation and Boltzmann transport (12 atoms, 15 bands, 8,410 irreducible k-points): 5.0 min on 32 vCPUs (AMD EPYC).", "Together these used 7.4 vCPU-hours."]}}